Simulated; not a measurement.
{"formula": "La2CdO2S2", "space_group": "P4_2/nmc", "property": "refractive index and optical absorption", "method": {"name": "r²SCAN by independent particles, moved to HSE06's gap, without excitons, local fields, phonons or spin–orbit coupling", "program": "dft", "known_error": "In our tests on 54 crystals with direct gaps over 1.2 eV, it missed the refractive index measured below the gap by 3% on average, while Abbe numbers were about a quarter too high, and absorption near the edge was often only half the measured."}, "notes": ["r²SCAN misplaces the f levels of La, so the transitions from or to them are unreliable.", "The onsets share the error of HSE06's gap. In our tests on 150 semiconductors to which it gave 1 to 4 eV, HSE06 missed the measured gap by 0.3 eV on average, and was up to about 1 eV too narrow in ionic ones.", "The remaining notes are on the crystal's structure and ground state.", "The gap in r²SCAN is typically 20 to 30% too narrow, by our tests."], "structure": {"origin_choice": 2, "cell": {"a": 4.002, "c": 18.142}, "sites": [["La", "4d", 0.25, 0.25, 0.0693], ["Cd", "2a", 0.75, 0.25, 0.75], ["O", "4c", 0.75, 0.25, 0.5011], ["S", "4d", 0.25, 0.25, 0.3396]], "relaxed_in": "r²SCAN", "starting_structure": "a calculated one, made by putting other elements into a structure from the Materials Project or the Crystallography Open Database and relaxing it with the learned potential PET-OMat"}, "values": {"refractive_index_at_long_wavelengths": 2.28, "electronic_permittivity": 5.22, "refractive_index_at_589_nm": 2.38, "refractive_index_at_589_nm_by_polarisation": {"across c": 2.4, "along c": 2.36}, "birefringence_at_long_wavelengths": 0.031, "birefringence_at_589_nm": 0.038, "abbe_number": 17, "onset_of_direct_absorption_at_1_per_μm_eV": 3.52, "onset_above_band_gap_eV": 0.04, "onset_of_direct_absorption_at_10_per_μm_eV": 4.16, "direct_absorption_at_589_nm_per_μm": 0, "efficiency_of_an_ideal_solar_cell_0.5_μm_thick_by_direct_absorption_percent": 1.2}, "ground_state": {"method": "r²SCAN", "program": "dft", "energy_above_hull_meV_per_atom": 26, "magnetic_order": "none"}, "notes_on_the_results": {"notes": ["Every transition is moved up by 0.57 eV, which makes the least direct gap 3.48 eV, as in HSE06. That is also its band gap.", "The transition across r²SCAN's least direct gap, at Γ, is allowed: its Kane energy 2|p|²/m is 2.92 eV, as a mean over polarisations (4.4 across c and 0.00 along c). That is summed over the 2 transitions within about 0.03 eV of the lowest.", "Some polarisation reaches 1 per μm at 3.50 eV, and at 3.79 eV all of them do, a spread of 0.29 eV. By axis, it is first reached at 3.50 eV across c and 3.79 eV along c.", "Up to 10 eV, the mean ε₂, smoothed by 0.1 eV, has 5 peaks, of which the lowest in energy and the most prominent are 7.5 at 5.0 eV, 7.4 at 5.5 eV, 6.0 at 7.0 eV and 6.6 at 8.0 eV."]}, "run_times": {"this_property": ["HSE06 single point with band energies (14 atoms, 36 k-points, bands at 3 k-points): 20 s on 16 vCPUs (Intel Xeon).", "r²SCAN single point with independent-particle optics (14 atoms, 50 k-points, 170 bands, k·p interpolation between the k-points): 76 s on 4 vCPUs (Intel Xeon).", "r²SCAN single point with independent-particle optics (14 atoms, 50 k-points, 1 k-point for the optics, 75 empty bands): 22 s on 4 vCPUs (Intel Xeon).", "Together these used 12 vCPU-minutes."]}}